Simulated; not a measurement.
{"formula": "Pb5Zr4TiO15", "space_group": "Cm", "property": "electric field gradients and quadrupole couplings", "method": {"name": "r²SCAN", "program": "dft", "known_error": "In our tests on 74 crystals, 83 quadrupole couplings of various elements lay typically 10% from the measured ones, and within 25% four times in five, though small ones can be far off."}, "notes": ["The gradients are for atoms at rest. Vzz is the tensor's principal value of largest size. A coupling is the size of eQVzz/h, for the isotope's tabulated quadrupole moment Q (Stone, IAEA, INDC(NDS)-0833, 2021). A site's number counts its element's sites in the structure's order.", "Spin–orbit coupling is left out, which can move the gradients at and beside Pb. In our tests it moved some heavy elements' by next to nothing, and Bi's in Bi₂Se₃ by over half.", "The remaining notes are on the crystal's structure and ground state.", "In a wide-gap oxide of Ti, V, Nb, Ta, Mo or W, the gap in r²SCAN is typically 0 to 15% below the measured edge of absorption, by our tests.", "With spin–orbit coupling a gap in r²SCAN is usually too narrow, so it needn't be nearer the real one than the gap without."], "caution": "Some of these results are doubtful; see the notes after them.", "structure": {"cell": {"a": 5.959, "b": 5.865, "c": 20.567, "beta": 90.74}, "sites": [["Pb", "2a", 0, 0, 0], ["Pb", "2a", 0.0004, 0, 0.204], ["Pb", "2a", -0.0019, 0, 0.7963], ["Pb", "2a", -0.0017, 0, 0.408], ["Pb", "2a", 0.9945, 0, 0.5936], ["Zr", "2a", 0.4425, 0, 0.704], ["Zr", "2a", 0.4457, 0, 0.315], ["Zr", "2a", 0.4443, 0, 0.9077], ["Zr", "2a", 0.4455, 0, 0.1115], ["Ti", "2a", 0.468, 0, 0.5099], ["O", "2a", 0.3956, 0, 0.6049], ["O", "2a", 0.4003, 0, 0.0126], ["O", "2a", 0.4, 0, 0.421], ["O", "2a", 0.3993, 0, 0.8088], ["O", "2a", 0.402, 0, 0.2165], ["O", "4b", 0.1554, 0.2525, 0.5147], ["O", "4b", 0.1613, 0.2368, 0.7122], ["O", "4b", 0.1637, 0.2364, 0.1196], ["O", "4b", 0.1655, 0.2375, 0.3231], ["O", "4b", 0.1624, 0.2363, 0.9157]], "relaxed_in": "r²SCAN", "starting_structure": "a calculated one from the Materials Project"}, "values": {"sites": {"Pb1": {"Vzz_1e21_V_per_m2": -29.0, "asymmetry": 0.1}, "Pb2": {"Vzz_1e21_V_per_m2": -28.2, "asymmetry": 0.1}, "Pb3": {"Vzz_1e21_V_per_m2": -28.7, "asymmetry": 0.09}, "Pb4": {"Vzz_1e21_V_per_m2": -24.4, "asymmetry": 0.21}, "Pb5": {"Vzz_1e21_V_per_m2": -27.5, "asymmetry": 0.06}, "Zr1": {"Vzz_1e21_V_per_m2": 3.29, "asymmetry": 0.31, "isotope": "91Zr", "quadrupole_coupling_size_MHz": 14.0, "highest_NQR_line_MHz": 4.13}, "Zr2": {"Vzz_1e21_V_per_m2": 3.81, "asymmetry": 0.35, "isotope": "91Zr", "quadrupole_coupling_size_MHz": 16.2, "highest_NQR_line_MHz": 4.75}, "Zr3": {"Vzz_1e21_V_per_m2": 3.14, "asymmetry": 0.26, "isotope": "91Zr", "quadrupole_coupling_size_MHz": 13.4, "highest_NQR_line_MHz": 3.96}, "Zr4": {"Vzz_1e21_V_per_m2": 3.18, "asymmetry": 0.24, "isotope": "91Zr", "quadrupole_coupling_size_MHz": 13.5, "highest_NQR_line_MHz": 4.02}, "Ti": {"Vzz_1e21_V_per_m2": 5.61, "asymmetry": 0.99, "isotope": "49Ti", "quadrupole_coupling_size_MHz": 33.5, "highest_NQR_line_MHz": 6.42}, "O1": {"Vzz_1e21_V_per_m2": 1.33, "asymmetry": 0.92, "isotope": "17O", "quadrupole_coupling_size_MHz": 0.824, "highest_NQR_line_MHz": 0.221}, "O2": {"Vzz_1e21_V_per_m2": 2.14, "asymmetry": 0.38, "isotope": "17O", "quadrupole_coupling_size_MHz": 1.32, "highest_NQR_line_MHz": 0.387}, "O3": {"Vzz_1e21_V_per_m2": -1.5, "asymmetry": 0.3, "isotope": "17O", "quadrupole_coupling_size_MHz": 0.926, "highest_NQR_line_MHz": 0.273}, "O4": {"Vzz_1e21_V_per_m2": 2.08, "asymmetry": 0.35, "isotope": "17O", "quadrupole_coupling_size_MHz": 1.29, "highest_NQR_line_MHz": 0.378}, "O5": {"Vzz_1e21_V_per_m2": 2.06, "asymmetry": 0.33, "isotope": "17O", "quadrupole_coupling_size_MHz": 1.28, "highest_NQR_line_MHz": 0.375}, "O6": {"Vzz_1e21_V_per_m2": -1.75, "asymmetry": 0.78, "isotope": "17O", "quadrupole_coupling_size_MHz": 1.09, "highest_NQR_line_MHz": 0.298}, "O7": {"Vzz_1e21_V_per_m2": 2.1, "asymmetry": 0.51, "isotope": "17O", "quadrupole_coupling_size_MHz": 1.3, "highest_NQR_line_MHz": 0.373}, "O8": {"Vzz_1e21_V_per_m2": 2.09, "asymmetry": 0.56, "isotope": "17O", "quadrupole_coupling_size_MHz": 1.3, "highest_NQR_line_MHz": 0.368}, "O9": {"Vzz_1e21_V_per_m2": 1.93, "asymmetry": 0.59, "isotope": "17O", "quadrupole_coupling_size_MHz": 1.2, "highest_NQR_line_MHz": 0.339}, "O10": {"Vzz_1e21_V_per_m2": 2.12, "asymmetry": 0.55, "isotope": "17O", "quadrupole_coupling_size_MHz": 1.31, "highest_NQR_line_MHz": 0.374}}}, "ground_state": {"method": "r²SCAN", "program": "dft", "energy_above_hull_meV_per_atom": 34, "magnetic_order": "none"}, "notes_on_the_results": {"notes": ["We haven't compared a gradient at Pb1, Pb2, Pb3, Pb4 and Pb5 with measurement, so the known error doesn't cover it.", "Where the asymmetry is near 1, Vzz's sign and axis say little."]}, "run_times": {"this_property": ["r²SCAN single point with electric field gradients (25 atoms, 128 k-points): 21 s on 16 vCPUs (AMD EPYC)."]}}